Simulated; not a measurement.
{"formula": "WC", "space_group": "P-6m2", "property": "dilute substitutional solute", "of": {"solute": "Te"}, "method": {"name": "r²SCAN supercell, relaxed in a fixed cell and corrected for its strain", "program": "dft", "known_error": "In pure non-magnetic metals, plain r²SCAN missed 22 measured heats of solution by 0.13 eV on average and up to 0.5, 32 changes of volume by 0.6 Å³ and up to 3.8, with transition metals' the worst, and 18 bindings with a vacancy by 0.07 eV and up to 0.2, and all three heats at saturation were 0.3 to 0.7 eV too high; no compound was checked."}, "notes": ["One atom of Te took the place of one of W or C in a supercell of 64 atoms that repeats every 9.6 Å, and the atoms were relaxed in the fixed cell. Each of two unlike sites was calculated.", "No site between the atoms was calculated. Each relaxation kept its starting symmetry, so a lower form with less would have been missed. Zero-point motion and the entropy of vibrations are left out.", "The values leave out spin–orbit coupling."], "structure": {"cell": {"a": 2.912, "c": 2.836}, "sites": [["W", "1a", 0, 0, 0], ["C", "1d", "1/3", "2/3", 0.5]], "relaxed_in": "r²SCAN", "starting_structure": "a measured one from the Crystallography Open Database"}, "values": {"replaces": "W", "heat_of_solution_from_its_element_eV": 7.02, "chemical_potential_of_the_replaced_atom_for_that_heat_from_its_element_eV": -0.35, "heat_of_solution_at_saturation_eV": 7.02, "change_of_volume_Å3_per_solute_atom": 5.2}, "ground_state": {"method": "r²SCAN", "program": "dft", "energy_above_hull_meV_per_atom": 0, "magnetic_order": "none"}, "notes_on_the_results": {"notes": ["Its heat of solution on W is 7.02 eV, counted from trigonal Te (space group P3_121). That is for the growth of the host that favours the solute most, with a chemical potential, counted from the element at 0 K, of −0.35 eV for W, in equilibrium with elemental C. It would be 7.81 eV on C, in the growth that favours each. None of the compounds of Te that were calculated would form first in that growth, so the heat at saturation is the same. The higher that is, the less dissolves.", "Relaxing moves the nearest atoms: 6 C by 0.13 Å outwards on average. By the cell's stress and the host's bulk modulus, each atom of Te would swell the crystal by 5.2 Å³, or 50% of a mean atom's volume. For the fixed cell's strain, 0.03 eV has been taken off its energy there. No moment was put on the solute."]}, "run_times": {"this_property": ["Choice of a supercell: 3 s on 16 vCPUs (AMD EPYC).", "r²SCAN single point, 3 runs (2 atoms, 6,912 k-points): 9 to 16 s each on 4 vCPUs (Intel Xeon), summing to 40 s.", "r²SCAN single point, 4 runs (64 atoms): from 44 s (3×3×3 k-mesh, spin-polarised) to 2.2 min (6×6×6 k-mesh) on 16 vCPUs (AMD EPYC), summing to 5.0 min.", "r²SCAN relaxation in a fixed cell, 4 runs (64 atoms, 3×3×3 k-mesh): from 27 s (4 steps) to 44 s (6 steps) on 16 vCPUs (AMD EPYC), summing to 2.5 min.", "Together these used 2.1 vCPU-hours.", "Its runs, timed or not, include those on the perfect crystal, but not any shared ones behind its elements' energies and its competing phases."]}}